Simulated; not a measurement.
{"formula": "TiV7O12", "space_group": "P1", "property": "orbital make-up of the electronic states", "method": {"name": "r²SCAN+U (U = 1.4 eV on Ti and 1 eV on V), with Löwdin's projections of the states", "program": "our DFT code", "known_error": "In our tests on eleven compounds of Cr to Ni, VASP's U, which acts on other orbitals than our DFT code's, gave the d states 1 to 9 points more of the valence edge, in one made the lowest empty state another band's, and moved the d states' centre up by up to 0.4 eV and the anion's p down by up to 0.6 in the five where those were compared, while another choice of orbitals often changes a share by 10 to 60% of itself."}, "notes": ["Our DFT code projects the states on free atoms' orbitals, made orthogonal by Löwdin's method, and our own script averages over energy, so counts and shares are approximate.", "A shell's centre is the mean energy of the middle 80% of its filled states, over all its element's atoms, and its marks are the means around their 10% and 90% points. Its count includes its share of the bonds, so a formally empty shell has one too.", "What a shell has below the lowest energy that is counted, as in the 2s bands of N, O and F, is left out, so its count can be short.", "Energies are from the valence-band top, and states are counted down to −12 eV. A shell may have gaps between its marks, so its centre is a mean and needn't be a level. Weight in a distant band can pull a mark far out, and the centre too.", "The U lowers the filled states of the shell that it acts on and raises the empty ones, so these figures depend on its size.", "The shares of the highest filled and the lowest empty state are means over any states that are degenerate with them. Those within 0.3 eV can differ, since a flatter band nearby can outweigh that state.", "The rest of the states lies in shells that aren't named, such as most elements' outer s, or in no orbital, as between the atoms. Most metals' empty p shells aren't projected on, so their neighbours' counts and shares take in part of that weight.", "The remaining notes are on the crystal's structure and ground state.", "In our tests on oxides, the gap in r²SCAN with a U missed measured ones by 0.5 eV on average, and was about as often too wide as too narrow.", "r²SCAN+U can choose the wrong magnetic order, or give one to a crystal that really has none."], "caution": "The crystal's structure or ground state is in some doubt; see the notes after the results.", "structure": {"cell": {"a": 5.021, "b": 5.482, "c": 7.461, "alpha": 96.56, "beta": 90, "gamma": 89.73}, "sites": [["Ti", "1a", -0.0074, 0.0037, -0.0022], ["V", "1a", -0.0054, 0.4114, 0.2979], ["V", "1a", 0.4973, 0.5171, 0.4896], ["V", "1a", 0.4956, 0.9069, 0.7904], ["V", "1a", 0.4953, 0.5067, 0.9921], ["V", "1a", 0.501, 0.9005, 0.3005], ["V", "1a", 0.9962, 0.0157, 0.4921], ["V", "1a", 0.9969, 0.4061, 0.7929], ["O", "1a", 0.1491, 0.3611, 0.5505], ["O", "1a", 0.1451, 0.0566, 0.2317], ["O", "1a", 0.1806, 0.7122, 0.8986], ["O", "1a", 0.3058, 0.2001, 0.8969], ["O", "1a", 0.3403, 0.8668, 0.5503], ["O", "1a", 0.3396, 0.5507, 0.2338], ["O", "1a", 0.6445, 0.5582, 0.7438], ["O", "1a", 0.6611, 0.8626, 0.043], ["O", "1a", 0.6918, 0.2111, 0.3935], ["O", "1a", 0.8144, 0.7117, 0.3956], ["O", "1a", 0.8499, 0.0586, 0.7451], ["O", "1a", 0.843, 0.3559, 0.0405]], "relaxed_in": "r²SCAN+U (U = 1.4 eV on Ti and 1 eV on V)", "starting_structure": "a guess, made by putting other elements into another crystal's structure, and relaxing or resizing it with learned potentials"}, "values": {"filled_shells": {"Ti 3d": {"electrons_per_atom": 1.9, "centre_eV": -5.81, "lower_mark_eV": -7.2, "upper_mark_eV": -2.3}, "V 3d": {"electrons_per_atom": 3.2, "centre_eV": -2.8, "lower_mark_eV": -6.6, "upper_mark_eV": -0.6}, "O 2p": {"electrons_per_atom": 5.0, "centre_eV": -5.21, "lower_mark_eV": -7.0, "upper_mark_eV": -3.4}}, "shares_within_0.3_eV_of_the_valence_band_top_percent": {"V 3d": 80, "O 2p": 17, "Ti 3d": 1, "the rest": 2}, "shares_within_0.3_eV_of_the_conduction_band_bottom_percent": {"V 3d": 78, "O 2p": 12, "Ti 3d": 8, "the rest": 2}, "shares_of_the_highest_filled_state_percent": {"V 3d": 79, "O 2p": 18, "Ti 3d": 1, "the rest": 2}, "shares_of_the_lowest_empty_state_percent": {"V 3d": 79, "O 2p": 11, "Ti 3d": 8, "the rest": 2}}, "ground_state": {"method": "r²SCAN+U", "program": "our DFT code", "energy_above_hull_meV_per_atom": 1, "magnetic_order": "antiferromagnetic"}, "notes_on_the_results": {"notes": ["The remaining notes are on the crystal's structure and ground state.", "Against the structure on which the magnetic orders were first compared, the lowest one's relaxation strains the crystal by up to 1.1% and shifts atoms by up to 0.08 Å.", "The electrons with a U may settle in several states, and this is the lowest that a search found in this cell."]}, "run_times": {"this_property": ["Our DFT code, r²SCAN+U single point with density of states (40 atoms, 96 k-points, 490-point k-mesh for the density of states, spin-polarised): 8.8 min on 16 vCPUs (AMD EPYC)."]}}